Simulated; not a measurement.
{"formula": "La2ScPt3Sn4", "space_group": "P-4m2", "property": "orbital make-up of the electronic states", "method": {"name": "r²SCAN, with Löwdin's projections of the states", "program": "our DFT code", "known_error": "In our tests on 61 crystals, our DFT code and VASP agreed within 0.05 eV on a centre and 1 point on a share nine times in ten, but another choice of orbitals often changes a share by 10 to 60% of itself, and typically moves a centre by 0.1 eV, or by 0.3 for an early metal's d and 0.7 for a metal's p."}, "notes": ["Our DFT code projects the states on free atoms' orbitals, made orthogonal by Löwdin's method, and our own script averages over energy, so counts and shares are approximate.", "A shell's centre is the mean energy of the middle 80% of its filled states, over all its element's atoms, and its marks are the means around their 10% and 90% points. Its count includes its share of the bonds, so a formally empty shell has one too.", "Energies are from the Fermi level, and states are counted down to −12 eV, or −17 for La 5d, Sc 3d, Sn 5s and Sn 5p. A shell may have gaps between its marks, so its centre is a mean and needn't be a level. Weight in a distant band can pull a mark far out, and the centre too.", "Densities of states are of both spins, and are converged to about 5%, except beside narrow peaks and in dips. Those at the Fermi level are averaged over about 0.1 eV, so beside a steep edge they take in its tail.", "The rest of the states lies in shells that aren't named, such as most elements' outer s, or in no orbital, as between the atoms. Most metals' empty p shells aren't projected on, so their neighbours' counts and shares take in part of that weight.", "The d shells of La and Sc are wide enough to take in part of the neighbours' states, so their weight in the filled states and at the Fermi level can be too high.", "The f shell of La is empty in the free atom, so its count is mixed in from other states, and its weight in the filled states and at the Fermi level depends much on the projection.", "These states are calculated without spin–orbit coupling, which would split Pt 5d and Sn 5p."], "values": {"filled_shells": {"La 5d": {"electrons_per_atom": 2.0, "centre_eV": -2.36, "lower_mark_eV": -6.8, "upper_mark_eV": -0.5}, "La 4f": {"electrons_per_atom": 0.2, "centre_eV": -1.57, "lower_mark_eV": -4.6, "upper_mark_eV": -0.2}, "Sc 3d": {"electrons_per_atom": 1.8, "centre_eV": -1.72, "lower_mark_eV": -5.3, "upper_mark_eV": -0.3}, "Pt 5d": {"electrons_per_atom": 9.0, "centre_eV": -3.51, "lower_mark_eV": -5.0, "upper_mark_eV": -1.9}, "Sn 5s": {"electrons_per_atom": 1.4, "centre_eV": -7.81, "lower_mark_eV": -10.0, "upper_mark_eV": -2.8}, "Sn 5p": {"electrons_per_atom": 2.9, "centre_eV": -3.01, "lower_mark_eV": -6.2, "upper_mark_eV": -0.7}}, "states_at_the_fermi_level_per_eV_per_atom": 0.39, "mean_states_per_eV_per_atom_in_ranges_from_the_fermi_level": {"−1.5 to 0 eV": 0.62, "−0.3 to 0 eV": 0.38, "0 to 0.3 eV": 0.4, "0 to 1.5 eV": 0.51}, "shares_at_the_fermi_level_percent": {"Sn 5p": 28, "La 5d": 22, "Sc 3d": 17, "Pt 5d": 17, "Sn 5s": 5, "La 4f": 4, "the rest": 7}, "states_at_the_fermi_level_per_eV_per_atom_of_its_element": {"La 5d": 0.43, "La 4f": 0.085, "Sc 3d": 0.68, "Pt 5d": 0.23, "Sn 5s": 0.046, "Sn 5p": 0.28}}, "structure": {"cell": {"a": 4.47, "c": 11.787}, "sites": [["La", "2g", 0, 0.5, 0.2593], ["Sc", "1a", 0, 0, 0], ["Pt", "1b", 0.5, 0.5, 0], ["Pt", "2g", 0, 0.5, 0.6274], ["Sn", "1c", 0.5, 0.5, 0.5], ["Sn", "1d", 0, 0, 0.5], ["Sn", "2g", 0, 0.5, 0.8524]], "relaxed_in": "r²SCAN", "starting_structure": "a calculated one from the Alexandria database"}, "ground_state": {"method": "r²SCAN", "program": "our DFT code", "energy_above_hull_meV_per_atom": 94, "magnetic_order": "none"}, "notes_on_the_results": {"notes": ["Within 1.5 eV of the Fermi level the density of states, per eV and atom and averaged over about 0.1 eV, is highest (1.02) at +1.05 eV. It stays above half of that from +0.78 to +1.23 eV. Within 1.5 eV of the Fermi level it is lowest (0.29) at +1.30 eV."]}, "run_times": {"this_property": ["Our DFT code, r²SCAN single point with density of states (10 atoms, 192 k-points, 1,350-point k-mesh for the density of states): 57 s on 16 vCPUs (Intel Xeon)."]}}